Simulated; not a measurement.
{"formula": "CaY3Au4", "space_group": "R-3m", "property": "optical response and colour of a metal", "method": {"name": "r²SCAN", "program": "dft", "known_error": "In our tests on 21 metals, its reflectance near 633 nm missed the measured one by 4 percentage points in the median, but by 19 to 28 in copper, TiN and AuAl₂, and in an earlier test by 38 in VN."}, "notes": ["The spectrum is that of independent particles, without local fields or spin–orbit coupling. The free electrons' damping isn't calculated, but taken as 0.1 eV. The transitions between bands are smeared by 0.1 eV, and their lifetimes, which would smooth peaks and dips, are left out.", "A reflectance is a flat surface's at normal incidence, and the colour is that of its mirror reflection in daylight. They and ε are means over polarisations. The film is free-standing and has that mean ε, and the sunlight is AM1.5G. The sphere is far smaller than the wavelength, and a value for a range is a mean over photon energy. The dip is the lowest clear local minimum from 390 to 750 nm, and its place is only rough.", "r²SCAN puts the filled d bands of Au too high, so any transitions from them begin too low, in a true metal by some tenths of an eV.", "The lowest plasmon is taken as the first energy at which ε₁ rises through zero with an ε₂ under 2, or under 5 if that zero is sharp. The strongest peak of energy loss can lie far higher. Over 8 eV ε₁ often grazes zero, so the plasmon can be many eV wide, and another zero could have counted. Its energy hasn't been tested against measurement."], "values": {"unscreened_plasma_energy_of_free_electrons_eV": 5.0, "least_unscreened_plasma_energy_over_polarisations_eV": 4.68, "polarisation_of_plasmon_and_onset": "none, as they are those of the mean ε", "lowest_plasmon_eV": 11.14, "interband_onset_eV": null, "reflectance_percent": {"450 nm": 28, "550 nm": 38, "633 nm": 58, "650 nm": 62}, "permittivity_at_633_nm": {"ε1": -4.6, "ε2": 4.8}, "dip_in_reflectance": {"wavelength_nm": 450, "reflectance_percent": 28}, "interband_ε2": {"0.5 eV": 86, "0.75 eV": 41, "1 eV": 17, "1.25 eV": 9.1, "1.5 eV": 5.9, "2 eV": 4.5, "3 eV": 7.2, "5 eV": 6.3}, "plasmonic_quality_−ε1/ε2_at_633_nm": 0.95, "colour_CIELAB": {"L*": 70, "a*": 10, "b*": 14, "C*": 17}, "sunlight_absorbed_by_an_opaque_piece_percent": 35, "daylight_through_a_10_nm_film_percent": 57, "width_of_hyperbolic_range_eV": 0.0, "absorption_of_a_small_sphere_in_water_um2_per_um3": {"400 to 700 nm": 33, "700 to 1350 nm": 5.6}, "mean_interband_ε2_from_800_to_2500_nm": 26}, "structure": {"cell": {"a": 5.067, "c": 24.91}, "sites": [["Ca", "3a", 0, 0, 0], ["Y", "3b", 0, 0, 0.5], ["Y", "6c", 0, 0, 0.2523], ["Au", "6c", 0, 0, 0.1302], ["Au", "6c", 0, 0, 0.3785]], "relaxed_in": "r²SCAN", "starting_structure": "a calculated one from the Alexandria database"}, "ground_state": {"method": "r²SCAN", "program": "dft", "energy_above_hull_meV_per_atom": 35, "magnetic_order": "none"}, "notes_on_the_results": {"notes": ["The free electrons' plasma energy is 5.00 eV (5.1 across c and 4.7 along c). The mean ε₁ first rises through zero at 2.46 eV, but with an ε₂ of 5.8 that is too damped to count as a plasmon. The lowest zero that is sharp, or has little loss, is the plasmon at 11.14 eV.", "Up to 8 eV, the mean ε₂ of the transitions between bands has a local peak of 8.1 at 3.4 eV. It is already over 1 at 0.3 eV, the lowest energy that is looked at, so no onset is given. A clear window, in which it stays under 1 just above the plasmon, is looked for only where the plasmon lies under 5 eV.", "At 633 nm, depending on the polarisation, it reflects 57% across c and 60% along c, a contrast of 3 points.", "Between 0.5 and 5 eV, a small sphere of it in water absorbs with its most prominent peak at 2.02 eV, where its cross-section for each volume is 45 μm² per μm³ and ε is −3.8 + 4.8i for the polarisation that absorbs most. By 5 eV that cross-section has risen further, to 56. The sphere's plasmon needs ε₁ near −3.5 and a small ε₂.", "From 6.25 eV to 6.35 eV, ε₁ is negative for one polarisation and positive for another, and that is the widest of several such stretches. But to count as hyperbolic it has to be larger in size than ε₂ in both, and no such range is 0.05 eV wide. Within that stretch it comes nearest at 6.30 eV, where ε is 0.25 + 6.6i across c and −0.30 + 6.5i along c."]}, "run_times": {"this_property": ["r²SCAN single point with independent-particle optics (8 atoms, 392 k-points, 134 bands, k·p interpolation between the k-points): 1.7 min on 4 vCPUs (AMD EPYC)."]}}